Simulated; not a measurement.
{"pair": "K–Tc", "atomic_numbers": [19, 43], "series": ["Short-range repulsion between K and another atom", "Short-range repulsion between Tc and another atom"], "about": "The energy of two neutral atoms as they're pushed together, over that of the separate atoms in the same method. It sets how an ion scatters and slows in plasma etching, sputtering and implantation. Each value is that of the lowest electronic state found with the nuclei at rest. A real collision can be too fast to stay in that state, and can eject electrons, and in a solid the neighbours change the last few eV.", "method": "All-electron calculations in PySCF, spin-unrestricted, with scalar relativity (spin-free X2C), Gaussian nuclei, density fitting and no spin–orbit coupling. The basis is Dyall's uncontracted all-electron triple-zeta one, to which we added even-tempered diffuse functions, and d and f functions in its gaps. It has no counterpoise correction. Of the functionals, r²SCAN is the main one, and only ωB97M-V has a term for dispersion.", "search": "At each distance r²SCAN searched the spins and the numbers of filled σ, π, δ and φ orbitals, in the like double-zeta basis, with real orbitals and the symmetry C2v. It moved one electron at a time, tried the neighbouring distances' configurations and orbitals, and tried opposite spins on the two atoms. The other methods ranked up to twelve of its configurations within 2 eV of its lowest, in that basis. Its own lowest few and each of theirs were then run in the triple-zeta basis, where each method gives its lowest. They all start from r²SCAN's orbitals, so they can miss a state that it puts higher or lacks, as where Hartree–Fock would part the two spins further, or slide into another of the same symmetry. No solution's stability was tested, so one may be a saddle point, and too high. For each free atom, up to eight within 2 eV were run in every method. A d-block atom was also run from every high-spin filling of its s and d orbitals, and of their hybrids. Under about 100 eV, Hartree–Fock then made a like search of its own for the pair, and gives the lower of its two results. MP2 and CCSD(T) weren't run on that search's states. Since r²SCAN doesn't keep Tc's d⁵s², every method, with MP2 and CCSD(T), was also run under about 15 eV from the free atoms' Hartree–Fock orbitals, with Tc in that state and any spins opposed, and gives its lowest result.", "correlated_methods": "CCSD(T) is unrestricted MP2 in the triple-zeta basis, plus the difference between CCSD(T) and MP2 in the double-zeta one, without its highest empty orbitals. For the pair it's the lowest over the configurations that are lowest in r²SCAN, ωB97M-V or MP2. A run with an amplitude over 0.6 has broken down, and isn't counted, for the pair or for an atom. CCSD(T) also needs the same Hartree–Fock determinant in both bases. So under 100 eV it isn't given where a jump in the difference between their MP2 correlation energies suggests otherwise, as at about 0.2% of points. MP2 and CCSD(T) correlate the outer 24 of the 62 electrons, and are given only at distances where a gap still lies between those and the rest. In MP2 tests of four heavy pairs that freeze shallow shells, that raised the repulsion by up to 4% at 20 to 110 eV, and by up to 16% at a few eV.", "formulas": "ZBL, Kr–C and Molière aren't calculations of this pair. They're the general screened Coulomb formulas that simulators of sputtering and implantation use, with the last two on Firsov's screening length, as in SDTrimSP's manual (Mutzke et al., report IPP 2019-02).", "numerical_checks": "A sample of 89 pairs was searched again, about twice as widely. Atoms with open d shells are the hardest to search, and there is one such atom in 39 of those pairs, and two in 14. Of the sample's 1845 distances, the second search was over 0.05 eV lower at 5 (at worst by 0.08 eV, for Mg–La at 2.2 Å, or 4% of its energy of 2.11 eV), and the first at 4 (at worst by 0.12 eV, for Br–Zr at 2 Å, or 7.1% of its energy of -1.67 eV). At 24 test geometries of 12 pairs, a much finer grid, exact integrals on the same density, and dropping fewer nearly dependent functions each moved r²SCAN's repulsion by at most 0.004 eV, and at most 0.7%.", "lab_check": "This sort of pair hasn't been checked against measurements, which we have only for pairs of noble gases. Pairs of noble gases missed our check against 26 curves of 14 pairs, which were fitted to the scattering of fast beams between 1954 and 1974, and mostly come from one review (Leonas, Sov. Phys. Usp. 15, 266 (1973)). At the middles of those curves, from 0.4 to 78 eV, r²SCAN's closest approach is off by a mean 5.4% (the mark was 5%, the signed mean is +3.7% and the worst 13%), CCSD(T)'s by 5.4% and the ZBL formula's by 9.7%. In its changes between pairs, of a mean 0.61 Å, r²SCAN is off by 21% (the mark was a third), with the right sign in 219 of the 222 over 0.1 Å.", "doubts": ["Some of these results are doubtful; see the notes after them."], "free_atoms_in_r²SCAN": {"K": {"spin": 1, "highest_filled_level_eV": -2.59}, "Tc": {"spin": 5, "highest_filled_level_eV": -3.62}}, "energies_eV": [{"distance_Å": 0.25, "r²SCAN": 8685.3, "LDA": 8664.4, "PBE0": 8681.2, "ωB97M-V": 8686.2, "Hartree–Fock": 8698.4, "ZBL": 8720.0, "Kr–C": 8621.2, "Molière": 8599.5}, {"distance_Å": 0.3, "r²SCAN": 5759.6, "LDA": 5741.3, "PBE0": 5756.5, "ωB97M-V": 5761.0, "Hartree–Fock": 5773.1, "MP2": 5767.7, "CCSD(T)": 5768.9, "ZBL": 5669.1, "Kr–C": 5647.7, "Molière": 5824.6}, {"distance_Å": 0.35, "r²SCAN": 3984.3, "LDA": 3969.1, "PBE0": 3981.9, "ωB97M-V": 3985.0, "Hartree–Fock": 3996.3, "MP2": 3991.3, "CCSD(T)": 3992.1, "ZBL": 3845.9, "Kr–C": 3852.1, "Molière": 4129.2}, {"distance_Å": 0.4, "r²SCAN": 2759.5, "LDA": 2747.3, "PBE0": 2757.6, "ωB97M-V": 2759.9, "Hartree–Fock": 2768.3, "MP2": 2763.1, "CCSD(T)": 2764.0, "ZBL": 2697.4, "Kr–C": 2709.4, "Molière": 3023.2}, {"distance_Å": 0.45, "r²SCAN": 1976.6, "LDA": 1966.1, "PBE0": 1975.4, "ωB97M-V": 1977.0, "Hartree–Fock": 1985.5, "MP2": 1978.9, "CCSD(T)": 1980.2, "ZBL": 1943.2, "Kr–C": 1953.2, "Molière": 2265.7}, {"distance_Å": 0.5, "r²SCAN": 1457.9, "LDA": 1448.8, "PBE0": 1457.1, "ωB97M-V": 1458.3, "Hartree–Fock": 1466.5, "MP2": 1459.7, "CCSD(T)": 1461.1, "ZBL": 1430.9, "Kr–C": 1437.1, "Molière": 1727.5}, {"distance_Å": 0.6, "r²SCAN": 841.9, "LDA": 834.4, "PBE0": 841.2, "ωB97M-V": 842.3, "Hartree–Fock": 849.6, "MP2": 843.4, "CCSD(T)": 844.7, "ZBL": 817.0, "Kr–C": 817.3, "Molière": 1041.7}, {"distance_Å": 0.7, "r²SCAN": 510.4, "LDA": 504.4, "PBE0": 510.0, "ωB97M-V": 510.8, "Hartree–Fock": 518.0, "MP2": 511.7, "CCSD(T)": 513.1, "ZBL": 491.5, "Kr–C": 489.4, "Molière": 649.4}, {"distance_Å": 0.8, "r²SCAN": 308.2, "LDA": 303.0, "PBE0": 308.0, "ωB97M-V": 308.7, "Hartree–Fock": 316.4, "MP2": 308.6, "CCSD(T)": 310.4, "ZBL": 307.4, "Kr–C": 304.7, "Molière": 414.1}, {"distance_Å": 0.9, "r²SCAN": 187.2, "LDA": 182.8, "PBE0": 187.0, "ωB97M-V": 187.6, "Hartree–Fock": 194.8, "MP2": 187.3, "CCSD(T)": 189.0, "ZBL": 198.0, "Kr–C": 195.3, "Molière": 268.5}, {"distance_Å": 1.0, "r²SCAN": 118.3, "LDA": 114.5, "PBE0": 118.2, "ωB97M-V": 118.7, "Hartree–Fock": 125.6, "MP2": 118.4, "CCSD(T)": 120.0, "ZBL": 130.8, "Kr–C": 128.1, "Molière": 176.3}, {"distance_Å": 1.1, "r²SCAN": 76.28, "LDA": 72.9, "PBE0": 76.34, "ωB97M-V": 77.12, "Hartree–Fock": 83.91, "MP2": 76.16, "CCSD(T)": 77.96, "ZBL": 88.14, "Kr–C": 85.5, "Molière": 116.9}, {"distance_Å": 1.2, "r²SCAN": 50.19, "LDA": 47.11, "PBE0": 50.25, "ωB97M-V": 50.95, "Hartree–Fock": 57.47, "MP2": 50.04, "CCSD(T)": 51.71, "ZBL": 60.51, "Kr–C": 57.83, "Molière": 78.21}, {"distance_Å": 1.3, "r²SCAN": 33.47, "LDA": 30.69, "PBE0": 33.54, "ωB97M-V": 34.1, "Hartree–Fock": 40.22, "MP2": 33.37, "CCSD(T)": 34.87, "ZBL": 42.23, "Kr–C": 39.54, "Molière": 52.68}, {"distance_Å": 1.4, "r²SCAN": 22.08, "LDA": 19.6, "PBE0": 22.14, "ωB97M-V": 22.62, "Hartree–Fock": 28.41, "MP2": 22.08, "CCSD(T)": 23.38, "ZBL": 29.92, "Kr–C": 27.26, "Molière": 35.7}, {"distance_Å": 1.5, "r²SCAN": 14.5, "LDA": 12.02, "PBE0": 14.41, "ωB97M-V": 14.7, "Hartree–Fock": 20.22, "MP2": 14.41, "CCSD(T)": 15.49, "ZBL": 21.49, "Kr–C": 18.93, "Molière": 24.31}, {"distance_Å": 1.6, "r²SCAN": 9.309, "LDA": 7.02, "PBE0": 9.226, "ωB97M-V": 9.424, "Hartree–Fock": 14.57, "MP2": 9.406, "CCSD(T)": 10.2, "ZBL": 15.64, "Kr–C": 13.21, "Molière": 16.63}, {"distance_Å": 1.8, "r²SCAN": 3.985, "LDA": 1.946, "PBE0": 3.843, "ωB97M-V": 3.877, "Hartree–Fock": 8.163, "MP2": 4.317, "CCSD(T)": 4.639, "ZBL": 8.568, "Kr–C": 6.53, "Molière": 7.872}, {"distance_Å": 2.0, "r²SCAN": 1.948, "LDA": 0.278, "PBE0": 1.887, "ωB97M-V": 1.815, "Hartree–Fock": 4.856, "MP2": 2.343, "CCSD(T)": 2.49, "ZBL": 4.881, "Kr–C": 3.272, "Molière": 3.772}, {"distance_Å": 2.2, "r²SCAN": 0.772, "LDA": -0.313, "PBE0": 0.773, "ωB97M-V": 0.822, "Hartree–Fock": 3.079, "MP2": 1.343, "CCSD(T)": 1.217, "ZBL": 2.87, "Kr–C": 1.658, "Molière": 1.826}, {"distance_Å": 2.4, "r²SCAN": 0.079, "LDA": -0.778, "PBE0": 0.05, "ωB97M-V": 0.058, "Hartree–Fock": 2.062, "MP2": 0.549, "CCSD(T)": 0.399, "ZBL": 1.731, "Kr–C": 0.847, "Molière": 0.891}, {"distance_Å": 2.6, "r²SCAN": -0.399, "LDA": -1.102, "PBE0": -0.428, "ωB97M-V": -0.426, "Hartree–Fock": 1.445, "MP2": 0.055, "CCSD(T)": -0.103, "ZBL": 1.065, "Kr–C": 0.436, "Molière": 0.438}], "closest_approach": {"about": "The turning point of a head-on collision with that energy in the centre-of-mass frame, by interpolating each method's energies.", "values": [{"energy_eV": 1, "distance_Å": {"r²SCAN": 2.152, "LDA": 1.888, "PBE0": 2.151, "ωB97M-V": 2.159, "MP2": 2.28, "CCSD(T)": 2.245, "ZBL": 2.626, "Kr–C": 2.35, "Molière": 2.368}, "formulas'_errors_in_%_of_r²SCAN's_distance": {"ZBL": 22.0, "Kr–C": 9.2, "Molière": 10.0}, "of_the_methods_but_Hartree–Fock": {"spread_in_%_of_r²SCAN's_distance": 18.2, "against_ZBL": "all stop the atoms closer together"}}, {"energy_eV": 3, "distance_Å": {"r²SCAN": 1.879, "LDA": 1.736, "PBE0": 1.868, "ωB97M-V": 1.866, "Hartree–Fock": 2.212, "MP2": 1.915, "CCSD(T)": 1.941, "ZBL": 2.183, "Kr–C": 2.025, "Molière": 2.063}, "formulas'_errors_in_%_of_r²SCAN's_distance": {"ZBL": 16.2, "Kr–C": 7.8, "Molière": 9.8}, "of_the_methods_but_Hartree–Fock": {"spread_in_%_of_r²SCAN's_distance": 10.9, "against_ZBL": "all stop the atoms closer together"}}, {"energy_eV": 10, "distance_Å": {"r²SCAN": 1.584, "LDA": 1.535, "PBE0": 1.582, "ωB97M-V": 1.587, "Hartree–Fock": 1.727, "MP2": 1.585, "CCSD(T)": 1.605, "ZBL": 1.747, "Kr–C": 1.679, "Molière": 1.736}, "formulas'_errors_in_%_of_r²SCAN's_distance": {"ZBL": 10.3, "Kr–C": 6.0, "Molière": 9.6}, "of_the_methods_but_Hartree–Fock": {"spread_in_%_of_r²SCAN's_distance": 4.4, "against_ZBL": "all stop the atoms closer together"}}, {"energy_eV": 30, "distance_Å": {"r²SCAN": 1.327, "LDA": 1.305, "PBE0": 1.327, "ωB97M-V": 1.332, "Hartree–Fock": 1.384, "MP2": 1.326, "CCSD(T)": 1.338, "ZBL": 1.399, "Kr–C": 1.374, "Molière": 1.445}, "formulas'_errors_in_%_of_r²SCAN's_distance": {"ZBL": 5.5, "Kr–C": 3.6, "Molière": 8.9}, "of_the_methods_but_Hartree–Fock": {"spread_in_%_of_r²SCAN's_distance": 2.5, "against_ZBL": "all stop the atoms closer together"}}, {"energy_eV": 100, "distance_Å": {"r²SCAN": 1.038, "LDA": 1.03, "PBE0": 1.038, "ωB97M-V": 1.039, "Hartree–Fock": 1.056, "MP2": 1.038, "CCSD(T)": 1.042, "ZBL": 1.067, "Kr–C": 1.061, "Molière": 1.139}, "formulas'_errors_in_%_of_r²SCAN's_distance": {"ZBL": 2.9, "Kr–C": 2.2, "Molière": 9.7}, "of_the_methods_but_Hartree–Fock": {"spread_in_%_of_r²SCAN's_distance": 1.2, "against_ZBL": "all stop the atoms closer together"}}, {"energy_eV": 300, "distance_Å": {"r²SCAN": 0.805, "LDA": 0.802, "PBE0": 0.805, "ωB97M-V": 0.806, "Hartree–Fock": 0.811, "MP2": 0.806, "CCSD(T)": 0.807, "ZBL": 0.805, "Kr–C": 0.803, "Molière": 0.874}, "formulas'_errors_in_%_of_r²SCAN's_distance": {"ZBL": 0.0, "Kr–C": -0.3, "Molière": 8.5}, "of_the_methods_but_Hartree–Fock": {"spread_in_%_of_r²SCAN's_distance": 0.6, "against_ZBL": "they disagree on the sign"}}, {"energy_eV": 1000, "distance_Å": {"r²SCAN": 0.567, "LDA": 0.566, "PBE0": 0.567, "ωB97M-V": 0.567, "Hartree–Fock": 0.569, "MP2": 0.568, "CCSD(T)": 0.568, "ZBL": 0.563, "Kr–C": 0.563, "Molière": 0.608}, "formulas'_errors_in_%_of_r²SCAN's_distance": {"ZBL": -0.8, "Kr–C": -0.8, "Molière": 7.2}, "of_the_methods_but_Hartree–Fock": {"spread_in_%_of_r²SCAN's_distance": 0.4, "against_ZBL": "all stop the atoms farther apart"}}, {"energy_eV": 3000, "distance_Å": {"r²SCAN": 0.3883, "LDA": 0.3877, "PBE0": 0.3882, "ωB97M-V": 0.3883, "Hartree–Fock": 0.3887, "MP2": 0.3885, "CCSD(T)": 0.3885, "ZBL": 0.3846, "Kr–C": 0.3851, "Molière": 0.4013}, "formulas'_errors_in_%_of_r²SCAN's_distance": {"ZBL": -1.0, "Kr–C": -0.8, "Molière": 3.4}, "of_the_methods_but_Hartree–Fock": {"spread_in_%_of_r²SCAN's_distance": 0.2, "against_ZBL": "all stop the atoms farther apart"}}]}, "momentum_transfer_cross_section": {"about": "The classical scattering integral of 1 − cos θ over the impact area, at that energy in the centre-of-mass frame, by our own quadrature. A calculated curve counts only where it's positive, so the pair's attraction is left out. The nuclear stopping is the energy that the moving atom loses to one at rest, integrated over the impact area, and so is that area times half its loss in a head-on collision. It's for the elements' mean masses, and leaves out electronic stopping.", "values": [{"energy_eV": 100, "area_Å²": {"r²SCAN": 3.95, "LDA": 3.89, "PBE0": 3.95, "ωB97M-V": 3.97, "MP2": 3.94, "CCSD(T)": 3.99, "ZBL": 4.23, "Kr–C": 4.16, "Molière": 4.72}, "formulas'_errors_in_%_of_r²SCAN's_area": {"ZBL": 7.0, "Kr–C": 5.3, "Molière": 19.7}, "nuclear_stopping": {"K on Tc": {"energy_in_the_laboratory_eV": 140, "eV_Å²": {"r²SCAN": 225.0, "ZBL": 241.0}}, "Tc on K": {"energy_in_the_laboratory_eV": 350, "eV_Å²": {"r²SCAN": 564.0, "ZBL": 604.0}}}}, {"energy_eV": 300, "area_Å²": {"r²SCAN": 2.42, "LDA": 2.4, "PBE0": 2.42, "ωB97M-V": 2.42, "MP2": 2.42, "CCSD(T)": 2.43, "ZBL": 2.48, "Kr–C": 2.47, "Molière": 2.9}, "formulas'_errors_in_%_of_r²SCAN's_area": {"ZBL": 2.3, "Kr–C": 1.8, "Molière": 19.6}, "nuclear_stopping": {"K on Tc": {"energy_in_the_laboratory_eV": 420, "eV_Å²": {"r²SCAN": 415.0, "ZBL": 424.0}}, "Tc on K": {"energy_in_the_laboratory_eV": 1051, "eV_Å²": {"r²SCAN": 1040.0, "ZBL": 1060.0}}}}, {"energy_eV": 1000, "area_Å²": {"r²SCAN": 1.29, "LDA": 1.28, "PBE0": 1.29, "ωB97M-V": 1.29, "MP2": 1.29, "CCSD(T)": 1.29, "ZBL": 1.26, "Kr–C": 1.26, "Molière": 1.49}, "formulas'_errors_in_%_of_r²SCAN's_area": {"ZBL": -2.1, "Kr–C": -2.1, "Molière": 15.8}, "nuclear_stopping": {"K on Tc": {"energy_in_the_laboratory_eV": 1399, "eV_Å²": {"r²SCAN": 736.0, "ZBL": 721.0}}, "Tc on K": {"energy_in_the_laboratory_eV": 3504, "eV_Å²": {"r²SCAN": 1840.0, "ZBL": 1810.0}}}}, {"energy_eV": 3000, "area_Å²": {"r²SCAN": 0.63, "LDA": 0.628, "PBE0": 0.63, "ωB97M-V": 0.63, "MP2": 0.63, "CCSD(T)": 0.631, "ZBL": 0.619, "Kr–C": 0.621, "Molière": 0.703}, "formulas'_errors_in_%_of_r²SCAN's_area": {"ZBL": -1.7, "Kr–C": -1.4, "Molière": 11.6}, "nuclear_stopping": {"K on Tc": {"energy_in_the_laboratory_eV": 4198, "eV_Å²": {"r²SCAN": 1080.0, "ZBL": 1060.0}}, "Tc on K": {"energy_in_the_laboratory_eV": 10512, "eV_Å²": {"r²SCAN": 2700.0, "ZBL": 2650.0}}}}]}, "electronic_states": {"about": "In r²SCAN. The screening is the energy as a share of the bare nuclei's repulsion. The spin is the excess of electrons with one spin over those with the other, or 2S. Where S² is well over S(S + 1), the determinant mixes several spin states, and its spin needn't be the true ground state's. Other methods' spins are given where their lowest configuration's differs. A dipole is positive if the second atom's end is. The next configuration's energy is over the lowest's, and is given only where one that was run lies within 1 eV. It has to differ in its numbers of σ, π, δ or φ electrons, or of doubly filled orbitals.", "values": [{"distance_Å": 0.25, "screening": 0.185, "electrons": "24 σ, 26 π, 12 δ", "spin": 2, "S²": 2.15, "highest_filled_level_eV": -5.52, "dipole_D": 1.13, "starts_tried": 18}, {"distance_Å": 0.3, "screening": 0.147, "electrons": "25 σ, 26 π, 11 δ", "spin": 4, "S²": 6.01, "highest_filled_level_eV": -4.44, "dipole_D": 0.18, "starts_tried": 33}, {"distance_Å": 0.35, "screening": 0.119, "electrons": "27 σ, 26 π, 9 δ", "spin": 4, "S²": 6.0, "highest_filled_level_eV": -4.41, "dipole_D": -2.31, "spin_in_other_methods": {"LDA": 2, "ωB97M-V": 2}, "next_configuration_eV": 0.01, "starts_tried": 27}, {"distance_Å": 0.4, "screening": 0.0938, "electrons": "27 σ, 27 π, 8 δ", "spin": 2, "S²": 2.02, "highest_filled_level_eV": -5.19, "dipole_D": -1.91, "next_configuration_eV": 0.57, "starts_tried": 20}, {"distance_Å": 0.45, "screening": 0.0756, "electrons": "26 σ, 28 π, 8 δ", "spin": 0, "S²": 0.0, "highest_filled_level_eV": -5.36, "dipole_D": 0.95, "spin_in_other_methods": {"Hartree–Fock": 2}, "next_configuration_eV": 0.49, "starts_tried": 9}, {"distance_Å": 0.5, "screening": 0.062, "electrons": "26 σ, 28 π, 8 δ", "spin": 0, "S²": 0.0, "highest_filled_level_eV": -6.18, "dipole_D": 1.15, "starts_tried": 8}, {"distance_Å": 0.6, "screening": 0.0429, "electrons": "26 σ, 28 π, 8 δ", "spin": 0, "S²": 0.0, "highest_filled_level_eV": -5.19, "dipole_D": 0.54, "starts_tried": 7}, {"distance_Å": 0.7, "screening": 0.0304, "electrons": "26 σ, 28 π, 8 δ", "spin": 0, "S²": 0.0, "highest_filled_level_eV": -5.29, "dipole_D": 1.68, "starts_tried": 6}, {"distance_Å": 0.8, "screening": 0.021, "electrons": "26 σ, 28 π, 8 δ", "spin": 0, "S²": 0.0, "highest_filled_level_eV": -5.64, "dipole_D": 3.45, "starts_tried": 7}, {"distance_Å": 0.9, "screening": 0.0143, "electrons": "26 σ, 28 π, 8 δ", "spin": 0, "S²": 0.0, "highest_filled_level_eV": -5.13, "dipole_D": 2.7, "starts_tried": 8}, {"distance_Å": 1.0, "screening": 0.0101, "electrons": "27 σ, 27 π, 8 δ", "spin": 2, "S²": 2.01, "highest_filled_level_eV": -4.61, "dipole_D": 1.03, "spin_in_other_methods": {"ωB97M-V": 0, "Hartree–Fock": 0, "CCSD(T)": 0}, "next_configuration_eV": 0.2, "starts_tried": 17}, {"distance_Å": 1.1, "screening": 0.00713, "electrons": "28 σ, 26 π, 8 δ", "spin": 2, "S²": 2.01, "highest_filled_level_eV": -5.02, "dipole_D": 0.8, "next_configuration_eV": 0.63, "starts_tried": 16}, {"distance_Å": 1.2, "screening": 0.00512, "electrons": "28 σ, 26 π, 8 δ", "spin": 2, "S²": 2.01, "highest_filled_level_eV": -4.5, "dipole_D": 0.85, "next_configuration_eV": 0.56, "starts_tried": 19}, {"distance_Å": 1.3, "screening": 0.0037, "electrons": "28 σ, 27 π, 7 δ", "spin": 2, "S²": 2.01, "highest_filled_level_eV": -4.07, "dipole_D": 0.66, "next_configuration_eV": 0.05, "starts_tried": 20}, {"distance_Å": 1.4, "screening": 0.00263, "electrons": "28 σ, 27 π, 7 δ", "spin": 2, "S²": 2.01, "highest_filled_level_eV": -3.85, "dipole_D": 0.12, "next_configuration_eV": 0.31, "starts_tried": 20}, {"distance_Å": 1.5, "screening": 0.00185, "electrons": "28 σ, 28 π, 6 δ", "spin": 0, "S²": 1.0, "highest_filled_level_eV": -4.07, "dipole_D": -0.54, "spin_in_other_methods": {"LDA": 2, "PBE0": 2, "ωB97M-V": 2, "Hartree–Fock": 2, "MP2": 2, "CCSD(T)": 2}, "next_configuration_eV": 0.03, "starts_tried": 17}, {"distance_Å": 1.6, "screening": 0.00127, "electrons": "28 σ, 28 π, 6 δ", "spin": 0, "S²": 1.0, "highest_filled_level_eV": -3.88, "dipole_D": -1.23, "spin_in_other_methods": {"LDA": 2, "PBE0": 2, "ωB97M-V": 2, "Hartree–Fock": 2, "MP2": 2, "CCSD(T)": 2}, "next_configuration_eV": 0.25, "starts_tried": 21}, {"distance_Å": 1.8, "screening": 0.00061, "electrons": "28 σ, 28 π, 6 δ", "spin": 2, "S²": 2.1, "highest_filled_level_eV": -3.35, "dipole_D": -2.72, "spin_in_other_methods": {"Hartree–Fock": 4}, "next_configuration_eV": 0.37, "starts_tried": 22}, {"distance_Å": 2.0, "screening": 0.000331, "electrons": "29 σ, 27 π, 6 δ", "spin": 4, "S²": 6.04, "highest_filled_level_eV": -3.38, "dipole_D": -5.64, "spin_in_other_methods": {"LDA": 2, "PBE0": 2, "ωB97M-V": 2, "MP2": 2, "CCSD(T)": 2}, "next_configuration_eV": 0.01, "starts_tried": 24}, {"distance_Å": 2.2, "screening": 0.000144, "electrons": "29 σ, 27 π, 6 δ", "spin": 4, "S²": 6.09, "highest_filled_level_eV": -3.22, "dipole_D": -5.72, "next_configuration_eV": 0.11, "starts_tried": 21}, {"distance_Å": 2.4, "screening": 1.62e-05, "electrons": "29 σ, 27 π, 6 δ", "spin": 4, "S²": 6.14, "highest_filled_level_eV": -3.21, "dipole_D": -5.62, "next_configuration_eV": 0.36, "starts_tried": 27}, {"distance_Å": 2.6, "screening": -8.82e-05, "electrons": "29 σ, 27 π, 6 δ", "spin": 4, "S²": 6.15, "highest_filled_level_eV": -3.06, "dipole_D": -5.67, "next_configuration_eV": 0.26, "starts_tried": 28}]}, "convergence_with_the_basis": [{"distance_Å": 0.4, "r²SCAN_eV": {"double_zeta": 2777.1, "triple_zeta": 2759.5, "quadruple_zeta": 2757.0}, "triple_over_quadruple_in_%": 0.1}, {"distance_Å": 0.8, "r²SCAN_eV": {"double_zeta": 312.9, "triple_zeta": 308.2, "quadruple_zeta": 307.4}, "triple_over_quadruple_in_%": 0.3}, {"distance_Å": 1.3, "r²SCAN_eV": {"double_zeta": 34.73, "triple_zeta": 33.47, "quadruple_zeta": 33.3}, "triple_over_quadruple_in_%": 0.5}, {"distance_Å": 1.8, "r²SCAN_eV": {"double_zeta": 4.15, "triple_zeta": 3.985, "quadruple_zeta": 3.96}, "triple_over_quadruple_in_%": 0.6}], "against_VASP": {"about": "How close VASP's PAW files can come. These are other runs than those above: r²SCAN without spin and with Fermi smearing of 0.3 eV, for the pair and its atoms, so that both codes treat spin and occupations alike. The values are free energies. VASP had its PBE-made files, a cubic box of 11 Å and the stated cutoff. Its error is against PySCF with all electrons, and includes those of its frozen cores, its overlapping spheres, its cutoff and its box, and that of PySCF's basis. The box's reached 3.5% in tests with Cs, at 3 eV. VASP's error is given as a percentage only where the all-electron repulsion is over 3 eV. A null is a run that didn't converge or finish, as VASP's may not where its spheres overlap far.", "values": [{"distance_Å": 0.9, "all_electrons_eV": 184.7, "VASP_eV": {"K_pv and Tc at 400 eV": 69.48, "K_sv and Tc_pv at 400 eV": 195.5, "K_sv_GW and Tc_sv_GW at 900 eV": 221.9}, "error_in_%": {"K_pv and Tc at 400 eV": -62.4, "K_sv and Tc_pv at 400 eV": 5.8, "K_sv_GW and Tc_sv_GW at 900 eV": 20.1}}, {"distance_Å": 1.0, "all_electrons_eV": 115.6, "VASP_eV": {"K_pv and Tc at 400 eV": 42.36, "K_sv and Tc_pv at 400 eV": 128.6, "K_sv_GW and Tc_sv_GW at 900 eV": 141.4}, "error_in_%": {"K_pv and Tc at 400 eV": -63.4, "K_sv and Tc_pv at 400 eV": 11.2, "K_sv_GW and Tc_sv_GW at 900 eV": 22.3}}, {"distance_Å": 1.1, "all_electrons_eV": 73.94, "VASP_eV": {"K_pv and Tc at 400 eV": 25.95, "K_sv and Tc_pv at 400 eV": 84.74, "K_sv_GW and Tc_sv_GW at 900 eV": 88.92}, "error_in_%": {"K_pv and Tc at 400 eV": -64.9, "K_sv and Tc_pv at 400 eV": 14.6, "K_sv_GW and Tc_sv_GW at 900 eV": 20.3}}, {"distance_Å": 1.2, "all_electrons_eV": 47.76, "VASP_eV": {"K_pv and Tc at 400 eV": 16.32, "K_sv and Tc_pv at 400 eV": 55.2, "K_sv_GW and Tc_sv_GW at 900 eV": 55.31}, "error_in_%": {"K_pv and Tc at 400 eV": -65.8, "K_sv and Tc_pv at 400 eV": 15.6, "K_sv_GW and Tc_sv_GW at 900 eV": 15.8}}, {"distance_Å": 1.3, "all_electrons_eV": 30.83, "VASP_eV": {"K_pv and Tc at 400 eV": 10.84, "K_sv and Tc_pv at 400 eV": 35.24, "K_sv_GW and Tc_sv_GW at 900 eV": 34.17}, "error_in_%": {"K_pv and Tc at 400 eV": -64.8, "K_sv and Tc_pv at 400 eV": 14.3, "K_sv_GW and Tc_sv_GW at 900 eV": 10.8}}, {"distance_Å": 1.4, "all_electrons_eV": 19.56, "VASP_eV": {"K_pv and Tc at 400 eV": 7.613, "K_sv and Tc_pv at 400 eV": 21.93, "K_sv_GW and Tc_sv_GW at 900 eV": 20.88}, "error_in_%": {"K_pv and Tc at 400 eV": -61.1, "K_sv and Tc_pv at 400 eV": 12.1, "K_sv_GW and Tc_sv_GW at 900 eV": 6.7}}, {"distance_Å": 1.5, "all_electrons_eV": 12.0, "VASP_eV": {"K_pv and Tc at 400 eV": 5.434, "K_sv and Tc_pv at 400 eV": 13.27, "K_sv_GW and Tc_sv_GW at 900 eV": 12.46}, "error_in_%": {"K_pv and Tc at 400 eV": -54.7, "K_sv and Tc_pv at 400 eV": 10.6, "K_sv_GW and Tc_sv_GW at 900 eV": 3.8}}, {"distance_Å": 1.6, "all_electrons_eV": 6.996, "VASP_eV": {"K_pv and Tc at 400 eV": 3.767, "K_sv and Tc_pv at 400 eV": 7.76, "K_sv_GW and Tc_sv_GW at 900 eV": 7.124}, "error_in_%": {"K_pv and Tc at 400 eV": -46.2, "K_sv and Tc_pv at 400 eV": 10.9, "K_sv_GW and Tc_sv_GW at 900 eV": 1.8}}, {"distance_Å": 1.8, "all_electrons_eV": 1.748, "VASP_eV": {"K_pv and Tc at 400 eV": 1.397, "K_sv and Tc_pv at 400 eV": 2.138, "K_sv_GW and Tc_sv_GW at 900 eV": 1.773}}, {"distance_Å": 2.0, "all_electrons_eV": -0.148, "VASP_eV": {"K_pv and Tc at 400 eV": 0.095, "K_sv and Tc_pv at 400 eV": 0.06, "K_sv_GW and Tc_sv_GW at 900 eV": -0.109}}, {"distance_Å": 2.2, "all_electrons_eV": -0.743, "VASP_eV": {"K_pv and Tc at 400 eV": -0.508, "K_sv and Tc_pv at 400 eV": -0.633, "K_sv_GW and Tc_sv_GW at 900 eV": -0.701}}]}, "notes_on_the_results": {"doubts": ["r²SCAN's lowest free Tc atom has a hybrid of s and dz², where Hartree–Fock's and CCSD(T)'s is d⁵s². So their curves end in unlike atoms, and r²SCAN's last few eV are less sure, as are the formulas' errors against them.", "At 2.4, 2.6 Å a coupled-cluster amplitude is over 0.25, so one determinant describes the pair poorly, and MP2 and CCSD(T) are less sure there."]}, "run_times": ["a free atom's levels in PySCF, in r²SCAN and then Hartree–Fock, to choose its frozen core, 2 runs (1 atoms): 3 to 6 s each on 16 vCPUs (AMD EPYC).", "all-electron runs of a free atom in PySCF: a search of its configurations in r²SCAN, and then LDA, PBE0, ωB97M-V, Hartree–Fock, MP2 and CCSD(T), 2 runs (1 atoms): 12 to 128 s each on 16 vCPUs (AMD EPYC).", "all-electron runs of the pair at each distance in PySCF: a search of its configurations in r²SCAN, and then LDA, PBE0, ωB97M-V, Hartree–Fock, MP2 and CCSD(T) (2 atoms): 2,295 s on 32 vCPUs (AMD EPYC).", "a search of the pair's configurations, in all-electron Hartree–Fock in PySCF (2 atoms): 2,069 s on 16 vCPUs (AMD EPYC).", "all-electron runs of a free atom in PySCF, from each high-spin filling of its s and d orbitals: r²SCAN, LDA, PBE0, ωB97M-V, Hartree–Fock, MP2 and CCSD(T) (1 atoms): 650 s on 16 vCPUs (Intel Xeon).", "all-electron runs of the pair in PySCF, in each method, from its free atoms' Hartree–Fock orbitals (2 atoms): 1,395 s on 16 vCPUs (AMD EPYC).", "all-electron r²SCAN single points without spin in PySCF, of the pair and its atoms (2 atoms): 121 s on 16 vCPUs (AMD EPYC)."]}